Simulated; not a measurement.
{"formula": "FeC4O4Br2", "space_group": "C2", "property": "electric field gradients and quadrupole couplings", "method": {"name": "r²SCAN+U+rVV10 (U = 2.5 eV on Fe)", "program": "dft", "known_error": "In our tests on 74 crystals, none a known magnet or with a U, 83 quadrupole couplings lay typically 10% from the measured ones, but small ones can be far off, and in four salts with nearly degenerate d orbitals Fe's Mössbauer splittings were mostly 1.6 to 3 times too large."}, "notes": ["The gradients are for atoms at rest. Vzz is the tensor's principal value of largest size. A coupling is the size of eQVzz/h, for the isotope's tabulated quadrupole moment Q (Stone, IAEA, INDC(NDS)-0833, 2021). A site's number counts its element's sites in the structure's order.", "The remaining notes are on the crystal's structure and ground state.", "In a compound of low-spin Fe, Co or Ni without moments, the gap in r²SCAN+U+rVV10 can be too wide as well as too narrow."], "values": {"sites": {"Fe1": {"Vzz_1e21_V_per_m2": -2.85, "asymmetry": 0.29}, "Fe2": {"Vzz_1e21_V_per_m2": -3.13, "asymmetry": 0.31}, "C1": {"Vzz_1e21_V_per_m2": -7.3, "asymmetry": 0.01}, "C2": {"Vzz_1e21_V_per_m2": -7.3, "asymmetry": 0.0}, "C3": {"Vzz_1e21_V_per_m2": -7.62, "asymmetry": 0.01}, "C4": {"Vzz_1e21_V_per_m2": -7.59, "asymmetry": 0.01}, "O1": {"Vzz_1e21_V_per_m2": -3.33, "asymmetry": 0.23, "isotope": "17O", "quadrupole_coupling_size_MHz": 2.06, "highest_NQR_line_MHz": 0.613}, "O2": {"Vzz_1e21_V_per_m2": -3.8, "asymmetry": 0.18, "isotope": "17O", "quadrupole_coupling_size_MHz": 2.35, "highest_NQR_line_MHz": 0.701}, "O3": {"Vzz_1e21_V_per_m2": -3.77, "asymmetry": 0.12, "isotope": "17O", "quadrupole_coupling_size_MHz": 2.34, "highest_NQR_line_MHz": 0.699}, "O4": {"Vzz_1e21_V_per_m2": -3.35, "asymmetry": 0.23, "isotope": "17O", "quadrupole_coupling_size_MHz": 2.07, "highest_NQR_line_MHz": 0.615}, "Br1": {"Vzz_1e21_V_per_m2": 46.2, "asymmetry": 0.12, "Vzz_axis": "towards a neighbouring Fe", "isotope": "79Br", "quadrupole_coupling_size_MHz": 345, "highest_NQR_line_MHz": 173}, "Br2": {"Vzz_1e21_V_per_m2": 46.1, "asymmetry": 0.12, "Vzz_axis": "towards a neighbouring Fe", "isotope": "79Br", "quadrupole_coupling_size_MHz": 344, "highest_NQR_line_MHz": 173}}}, "structure": {"cell": {"a": 6.708, "b": 10.101, "c": 12.17, "beta": 103.57}, "sites": [["Fe", "2a", 0, 0, 0], ["Fe", "2b", 0, 0.1776, 0.5], ["C", "4c", 0.0816, 0.8819, 0.9071], ["C", "4c", 0.151, 0.0574, 0.5957], ["C", "4c", 0.1971, 0.1904, 0.416], ["C", "4c", 0.2618, 0.0161, 0.0913], ["O", "4c", 0.1347, 0.8133, 0.8464], ["O", "4c", 0.0779, 0.5295, 0.8547], ["O", "4c", 0.1778, 0.6985, 0.6315], ["O", "4c", 0.2462, 0.9847, 0.6566], ["Br", "4c", 0.1096, 0.1677, 0.879], ["Br", "4c", 0.207, 0.3475, 0.6209]], "relaxed_in": "r²SCAN+U+rVV10 (U = 2.5 eV on Fe)", "starting_structure": "a calculated one from the Materials Cloud three-dimensional crystals database, as copied in the data set Massive Atomic Diversity"}, "ground_state": {"method": "r²SCAN+U+rVV10", "program": "dft", "energy_above_hull_meV_per_atom": 410, "magnetic_order": "none"}, "notes_on_the_results": {"notes": ["By Löwdin's projections, Br1's p orbital along the axis of Vzz holds 1.56 electrons, and the two across it 1.95 each on average; Br2's p orbital along the axis of Vzz holds 1.57 electrons, and the two across it 1.95 each on average. These counts move charge from anions to cations, so they compare only between sites with like neighbours, and to about 0.03 electron. In our tests such counts followed large changes of a gradient, but not always those of about 10%."]}, "run_times": {"this_property": ["r²SCAN+U+rVV10 single point with electric field gradients (22 atoms, 108 k-points): 43 s on 16 vCPUs (Intel Xeon).", "r²SCAN+U+rVV10 single point (22 atoms, 108 k-points): 41 s on 16 vCPUs (Intel Xeon).", "Together these used 22 vCPU-minutes."]}}